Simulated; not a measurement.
{"formula": "Zr4Au3In", "space_group": "P4/mmm", "property": "a calculation that gave no result", "of": {"calculation": "a calculation of field gradients", "settings": {"element": "Au", "spin_orbit": false}}, "method": {"name": "a calculation of field gradients, for the crystal as relaxed in r²SCAN", "program": "dft"}, "caution": "The crystal's structure or ground state is in some doubt; see the notes after the results.", "structure": {"cell": {"a": 4.411, "c": 8.311}, "sites": [["Zr", "4i", 0, 0.5, 0.2426], ["Au", "1a", 0, 0, 0], ["Au", "1b", 0, 0, 0.5], ["Au", "1c", 0.5, 0.5, 0], ["In", "1d", 0.5, 0.5, 0.5]], "relaxed_in": "r²SCAN", "starting_structure": "a calculated one from the Alexandria database"}, "ground_state": {"method": "r²SCAN", "program": "dft", "energy_above_hull_meV_per_atom": 59, "magnetic_order": "antiferromagnetic"}, "notes_on_the_results": {"notes": ["The electrons settled in another state when they were calculated again.", "The remaining notes are on the crystal's structure and ground state.", "DFT often gives a metal weak moments that the real one lacks, so this one's may not be real."]}, "run_times": {"this_calculation": ["r²SCAN single point with electric field gradients (8 atoms, 2,366 k-points, spin-polarised, 800 eV cutoff): 6.7 min on 16 vCPUs (Intel Xeon)."]}}